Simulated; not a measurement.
{"formula": "NiS", "space_group": "P6_3/mmc", "property": "refractive index and optical absorption", "method": {"name": "r²SCAN by independent particles, moved to HSE06's gap, without excitons, local fields, phonons or spin–orbit coupling", "program": "dft", "known_error": "We have no test on magnets, and in our tests on 54 other crystals with direct gaps over 1.2 eV, it missed the refractive index measured below the gap by 3% on average."}, "notes": ["HSE06 can open a false gap in a magnetic chalcogenide, pnictide or intermetallic compound of V, Cr, Fe, Co or Ni that is really a metal, or make a real gap far too wide: in one of our tests three times the measured one.", "The onsets share the error of HSE06's gap. In our tests on 44 magnetic insulators of 3d metals, HSE06 missed the measured gap, mostly an edge of absorption, by 0.7 eV on average, and was usually too wide.", "Coordinates of k are in the reciprocal axes of the conventional cell.", "The remaining notes are on the crystal's structure and ground state.", "r²SCAN's large moments can open a gap in a chalcogenide or pnictide of Fe, Co or Ni that is really a metal, as FeSe is, though a real gap may also be over twice as wide.", "r²SCAN can choose the wrong magnetic order, or give one to a crystal that really has none."], "caution": "Some of these results are doubtful; see the notes after them.", "values": {"refractive_index_at_long_wavelengths": 3.46, "electronic_permittivity": 12.0, "refractive_index_at_589_nm": 4.12, "refractive_index_at_589_nm_by_polarisation": {"across c": 4.09, "along c": 4.19}, "birefringence_at_long_wavelengths": 0.095, "birefringence_at_589_nm": 0.095, "abbe_number": null, "onset_of_direct_absorption_at_1_per_μm_eV": 2.56, "onset_above_band_gap_eV": 0.4, "onset_of_direct_absorption_at_10_per_μm_eV": 2.64, "direct_absorption_at_589_nm_per_μm": 0, "efficiency_of_an_ideal_solar_cell_0.5_μm_thick_by_direct_absorption_percent": 9.2}, "structure": {"cell": {"a": 3.466, "c": 5.395}, "sites": [["Ni", "2a", 0, 0, 0], ["S", "2c", "1/3", "2/3", 0.25]], "relaxed_in": "r²SCAN", "starting_structure": "a measured one from the Crystallography Open Database"}, "ground_state": {"method": "r²SCAN", "program": "dft", "energy_above_hull_meV_per_atom": 0, "magnetic_order": "antiferromagnetic"}, "notes_on_the_results": {"notes": ["Every transition is moved up by 1.57 eV, which makes the least direct gap 2.56 eV, as in HSE06. The band gap in HSE06 is 2.16 eV, and without phonons nothing is absorbed between the two.", "The transition across r²SCAN's least direct gap, at a point near k = (0.21, 0, 0.43), is weak: its Kane energy 2|p|²/m is 0.12 eV, as a mean over polarisations (0.19 across c and 0.00 along c). No transition at that point up to 3.0 eV higher has a mean Kane energy of 1 eV. But absorption is strong just above that gap, so the transition across the least direct gap doesn't describe the edge.", "The polarisations' onsets lie close together: their spread, from where one reaches 1 per μm to where all do, is 0.05 eV.", "Up to 10 eV, the mean ε₂, smoothed, has peaks of 31 at 3.3 eV, 7.4 at 7.1 eV and 7.8 at 8.1 eV.", "The mean index rises by 1.1495 from 656 to 486 nm, for an Abbe number of 2.7, which doesn't count, since the crystal absorbs at or near those wavelengths.", "Sunlight (AM1.5G) offers 11.3 mA/cm² above the band gap of 2.16 eV, of which a film 500 nm thick on a mirror, with no reflection at its front, absorbs 5.4 by direct transitions. With only the radiative loss of a perfect absorber with that gap, a film's efficiency would be 9.2%. With so indirect a gap a real film also absorbs with a phonon's help, as silicon does, and could be far more efficient. That is as uncertain as the absorption near the edge.", "The shift exceeds the gap that it corrects, so the strength of the absorption near the edge is uncertain. Where that absorption is strong, the index is uncertain too, even at long wavelengths. In a magnet one shift for all transitions is crude, and those within an ion's own shell, which colour many such crystals, are missing."]}, "run_times": {"this_property": ["HSE06 single point with band energies (4 atoms, 144 k-points, bands at 6 k-points, spin-polarised): 12 s on 16 vCPUs (AMD EPYC).", "r²SCAN single point with independent-particle optics, 2 runs (4 atoms, 847 k-points, spin-polarised): 20 s (1 k-point for the optics, 16 empty bands) and 5.2 min (23 empty bands) on 4 vCPUs (AMD EPYC).", "Together these used 25 vCPU-minutes."]}}